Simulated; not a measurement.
{"formula": "Sr3Ga2Ge4", "space_group": "C2/m", "property": "orbital make-up of the electronic states", "method": {"name": "r²SCAN, with Löwdin's projections of the states", "program": "our DFT code", "known_error": "In our tests on 61 crystals, our DFT code and VASP agreed within 0.05 eV on a centre and 1 point on a share nine times in ten, but another choice of orbitals often changes a share by 10 to 60% of itself, and typically moves a centre by 0.1 eV, or by 0.3 for an early metal's d and 0.7 for a metal's p."}, "notes": ["Our DFT code projects the states on free atoms' orbitals, made orthogonal by Löwdin's method, and our own script averages over energy, so counts and shares are approximate.", "A shell's centre is the mean energy of the middle 80% of its filled states, over all its element's atoms, and its marks are the means around their 10% and 90% points. Its count includes its share of the bonds, so a formally empty shell has one too.", "Energies are from the Fermi level, and states are counted down to −17 eV. A shell may have gaps between its marks, so its centre is a mean and needn't be a level. Weight in a distant band can pull a mark far out, and the centre too.", "Densities of states are of both spins, and are converged to about 5%, except beside narrow peaks and in dips. Those at the Fermi level are averaged over about 0.1 eV, so beside a steep edge they take in its tail.", "The rest of the states lies in shells that aren't named, such as most elements' outer s, or in no orbital, as between the atoms. Most metals' empty p shells aren't projected on, so their neighbours' counts and shares take in part of that weight.", "The empty d shell of Sr is projected on for the shares, and not for the counts.", "The d shell of Sr is wide enough to take in part of the neighbours' states, so its weight at the Fermi level can be too high."], "caution": "The crystal's structure or ground state is in some doubt; see the notes after the results.", "values": {"filled_shells": {"Ga 4s": {"electrons_per_atom": 1.2, "centre_eV": -6.69, "lower_mark_eV": -10.2, "upper_mark_eV": -2.8}, "Ga 4p": {"electrons_per_atom": 2.5, "centre_eV": -2.94, "lower_mark_eV": -8.8, "upper_mark_eV": -0.5}, "Ge 4s": {"electrons_per_atom": 1.4, "centre_eV": -8.81, "lower_mark_eV": -10.9, "upper_mark_eV": -4.4}, "Ge 4p": {"electrons_per_atom": 3.2, "centre_eV": -2.91, "lower_mark_eV": -7.0, "upper_mark_eV": -0.9}}, "states_at_the_fermi_level_per_eV_per_atom": 0.41, "mean_states_per_eV_per_atom_in_ranges_from_the_fermi_level": {"−1.5 to 0 eV": 0.34, "−0.3 to 0 eV": 0.38, "0 to 0.3 eV": 0.35, "0 to 1.5 eV": 0.3}, "shares_at_the_fermi_level_percent": {"Sr 4d": 37, "Ge 4p": 31, "Ga 4p": 20, "Ge 4s": 2, "Ga 4s": 2, "the rest": 7}, "states_at_the_fermi_level_per_eV_per_atom_of_its_element": {"Sr 4d": 0.46, "Ga 4s": 0.037, "Ga 4p": 0.38, "Ge 4s": 0.023, "Ge 4p": 0.28}}, "structure": {"cell": {"a": 12.271, "b": 4.199, "c": 8.788, "beta": 92.03}, "sites": [["Sr", "2a", 0, 0, 0], ["Sr", "4i", 0.3348, 0, 0.3346], ["Ga", "4i", 0.4132, 0, 0.7459], ["Ge", "4i", 0.0778, 0, 0.4091], ["Ge", "4i", 0.2516, 0, 0.916]], "relaxed_in": "r²SCAN", "starting_structure": "a calculated one from the Alexandria database"}, "ground_state": {"method": "r²SCAN", "program": "our DFT code", "energy_above_hull_meV_per_atom": 27, "magnetic_order": "none"}, "notes_on_the_results": {"notes": ["Within 1.5 eV of the Fermi level the density of states, per eV and atom and averaged over about 0.1 eV, is highest (0.45) at +1.45 eV. Within 1.5 eV of the Fermi level it is lowest (0.23) at +0.40 eV.", "The remaining notes are on the crystal's structure and ground state.", "The crystal's relaxation moved far from the starting structure."]}, "run_times": {"this_property": ["Our DFT code, r²SCAN single point with density of states, 2 runs (9 atoms, 324 k-points, 2,312-point k-mesh for the density of states): 40 to 76 s each on 16 vCPUs.", "Of these, the runs added for the analysis of the shells (methods run: r²SCAN) used 20 vCPU-minutes.", "Of these, the runs added for the analysis of the Fermi level (methods run: r²SCAN) used 11 vCPU-minutes.", "A calculation may also rest on runs that weren't added for it."]}}